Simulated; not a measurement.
{"series": "NiCp(NO)* → Ni(Cp)* + NO* (Cp is cyclopentadienyl, C5H5) on NiAl(110)", "what_changes": "the layer that covers the face", "about": "These values are gathered from the members' own records, and the series may have further members that aren't given here. A pair of members is compared in the methods that have both. The methods disagree on it if two put it in opposite orders, each by more than any stated margin, and it's otherwise too close to tell if one is within that margin. Signs are counted likewise. A percentage is null where the mean size is within the margin. Agreement between methods doesn't show that they're right.", "quantities": [{"quantity": "the top above the free molecule, in eV", "methods_and_checks": ["Plane-wave PAW DFT. rev-vdW-DF2 made the structures and vibrations, from starts that learned potentials proposed, and r²SCAN+rVV10, optB88-vdW and RPBE are single points on those structures. optB88-vdW is close kin to rev-vdW-DF2, so their agreement shows little. RPBE has no dispersion, so it binds large fragments too weakly, to the slab and to each other. A star marks what is adsorbed. Energies are electronic, with no zero-point energy unless they say so. PET-MAD ran with D3 dispersion. A covered cell keeps its whole layer, and no barrier to getting through that is counted. Against 15 barriers of small molecules on Ru, Rh, Ir and NiAl, derived from measurements (three are those of functionals that match molecular beams, one of them RPBE), the mean absolute error was 0.41 eV (46% of the mean size) in rev-vdW-DF2, 0.50 (55%) in r²SCAN+rVV10, 0.35 (39%) in optB88-vdW and 0.16 (18%) in RPBE. On average rev-vdW-DF2 put the 7 from the gas 0.56 eV (77%) too low, the 5 splittings on the surface 0.29 eV (31%) too low and the 3 recombinations 0.28 eV (22%) too high. In rev-vdW-DF2, 29 differences between them of over 0.2 eV (0.87 on average) were 58% off, and 86% had the right sign. So rev-vdW-DF2 missed our pass mark (0.2 eV and 25%, with differences under 50% off and 85% right in sign). RPBE met it. Trends between faces are barely tested. No measured case had a halogen, a precursor or a large ligand, or was on Mo or a silicide. That check is of clean faces. Among spectators only two values were checked, water's binding among O on Ru and CO's barrier to burning among O on Rh (with 0.44 of a layer, against the measured 0.5), and the mean absolute error was 0.18 eV (20% of the mean size) in rev-vdW-DF2, 0.33 (37%) in r²SCAN+rVV10, 0.18 (21%) in optB88-vdW and 0.27 (30%) in RPBE. These are too few for a pass."], "members": [{"member": "none", "rev-vdW-DF2": -1.51, "r²SCAN+rVV10": -1.87, "optB88-vdW": -1.62, "RPBE": 0.08}, {"member": "CH3CH(CH2)CH3*, 2 in the cell, or 2.1 a nm² (CH3CH(CH2)CH3 is isobutyl, C4H9)", "rev-vdW-DF2": -1.49, "r²SCAN+rVV10": -1.91, "optB88-vdW": -1.67, "RPBE": 0.47}, {"member": "(Cp)*, 5 in the cell, or 3.0 a nm² (Cp is cyclopentadienyl, C5H5)", "note": "Its own record lists doubts.", "rev-vdW-DF2": -0.67, "r²SCAN+rVV10": -1.06, "optB88-vdW": -1.06, "RPBE": 1.29}, {"member": "C2H5*, 4 in the cell, or 4.3 a nm²", "note": "Its own record lists doubts. ", "rev-vdW-DF2": -0.87, "r²SCAN+rVV10": -1.53, "optB88-vdW": -0.81, "RPBE": 1.83}, {"member": "CH3*, 6 in the cell, or 6.4 a nm²", "note": "Its own record lists doubts.", "rev-vdW-DF2": -0.85, "r²SCAN+rVV10": -1.12, "optB88-vdW": -1.11, "RPBE": 1.34}, {"member": "H*, 10 in the cell, or 10.7 a nm²", "note": "Its own record lists doubts. ", "rev-vdW-DF2": -0.92, "r²SCAN+rVV10": -1.24, "optB88-vdW": -1.08, "RPBE": 0.79}, {"member": "Al*, 12 in the cell, or 12.8 a nm²", "note": "Its own record lists doubts.", "rev-vdW-DF2": -2.55, "r²SCAN+rVV10": -2.65, "optB88-vdW": -2.84, "RPBE": -1.01}, {"member": "Ni*, 21 in the cell, or 22.4 a nm²", "note": "Its own record lists doubts. ", "rev-vdW-DF2": -3.1, "r²SCAN+rVV10": -3.4, "optB88-vdW": -3.27, "RPBE": -1.77}], "agreement": {"margin": 0.05, "all methods but RPBE": {"on_each_member's_sign": {"agree": 8, "disagree": 0}, "on_each_pair's_order": {"agree": 21, "disagree": 3, "too_close_to_tell": 4}}, "all methods": {"on_each_member's_sign": {"agree": 2, "disagree": 6}, "on_each_pair's_order": {"agree": 21, "disagree": 3, "too_close_to_tell": 4}}, "r²SCAN+rVV10 against rev-vdW-DF2": {"on_each_member's_sign": {"agree": 8, "disagree": 0}, "on_each_pair's_order": {"agree": 25, "disagree": 0, "too_close_to_tell": 3}, "mean_difference": -0.353, "mean_absolute_difference_as_percent_of_the_mean_size": 23.6, "mean_absolute_difference_in_changes_between_members_as_percent_of_their_mean_size": 17.8}, "optB88-vdW against rev-vdW-DF2": {"on_each_member's_sign": {"agree": 8, "disagree": 0}, "on_each_pair's_order": {"agree": 21, "disagree": 1, "too_close_to_tell": 6}, "mean_difference": -0.188, "mean_absolute_difference_as_percent_of_the_mean_size": 13.5, "mean_absolute_difference_in_changes_between_members_as_percent_of_their_mean_size": 15.6}, "RPBE against rev-vdW-DF2": {"on_each_member's_sign": {"agree": 2, "disagree": 6}, "on_each_pair's_order": {"agree": 23, "disagree": 1, "too_close_to_tell": 4}, "mean_difference": 1.87, "mean_absolute_difference_as_percent_of_the_mean_size": 125.3, "mean_absolute_difference_in_changes_between_members_as_percent_of_their_mean_size": 50.7}}}]}